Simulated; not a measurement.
{"formula": "Mg2TiGeN4", "space_group": "Pmn2_1", "property": "orbital make-up of the electronic states", "method": {"name": "r²SCAN, with Löwdin's projections of the states", "program": "our DFT code", "known_error": "In our tests on 61 crystals, our DFT code and VASP agreed within 0.05 eV on a centre and 1 point on a share nine times in ten, but another choice of orbitals often changes a share by 10 to 60% of itself, and typically moves a centre by 0.1 eV, or by 0.3 for an early metal's d and 0.7 for a metal's p."}, "notes": ["Our DFT code projects the states on free atoms' orbitals, made orthogonal by Löwdin's method, and our own script averages over energy, so counts and shares are approximate.", "A shell's centre is the mean energy of the middle 80% of its filled states, over all its element's atoms, and its marks are the means around their 10% and 90% points. Its count includes its share of the bonds, so a formally empty shell has one too.", "What a shell has below the lowest energy that is counted, as in the 2s bands of N, O and F, is left out, so its count can be short.", "Energies are from the valence-band top, and states are counted down to −12 eV, or −17 for Ge 4s. A shell may have gaps between its marks, so its centre is a mean and needn't be a level. Weight in a distant band can pull a mark far out, and the centre too.", "The shares of the highest filled and the lowest empty state are means over any states that are degenerate with them. Those within 0.3 eV can differ, since a flatter band nearby can outweigh that state.", "The rest of the states lies in shells that aren't named, such as most elements' outer s, or in no orbital, as between the atoms. Most metals' empty p shells aren't projected on, so their neighbours' counts and shares take in part of that weight.", "The remaining notes are on the crystal's structure and ground state.", "The gap in r²SCAN is typically 20 to 30% too narrow, by our tests."], "values": {"filled_shells": {"Ti 3d": {"electrons_per_atom": 2.2, "centre_eV": -2.15, "lower_mark_eV": -4.4, "upper_mark_eV": -0.8}, "Ge 4s": {"electrons_per_atom": 1.0, "centre_eV": -10.22, "lower_mark_eV": -15.1, "upper_mark_eV": -5.9}, "Ge 4p": {"electrons_per_atom": 1.2, "centre_eV": -3.54, "lower_mark_eV": -4.2, "upper_mark_eV": -2.1}, "N 2p": {"electrons_per_atom": 4.5, "centre_eV": -1.91, "lower_mark_eV": -4.5, "upper_mark_eV": -0.4}}, "shares_within_0.3_eV_of_the_valence_band_top_percent": {"N 2p": 94, "Ti 3d": 2, "the rest": 3}, "shares_within_0.3_eV_of_the_conduction_band_bottom_percent": {"Ti 3d": 62, "N 2p": 11, "Ge 4s": 6, "Ge 4p": 3, "the rest": 18}, "shares_of_the_highest_filled_state_percent": {"N 2p": 97, "Ti 3d": 1, "the rest": 3}, "shares_of_the_lowest_empty_state_percent": {"Ti 3d": 63, "N 2p": 10, "Ge 4s": 8, "the rest": 19}}, "structure": {"cell": {"a": 6.505, "b": 5.762, "c": 5.15}, "sites": [["Mg", "4b", 0.2491, 0.1693, 0], ["Ti", "2a", 0, 0.3417, 0.4941], ["Ge", "2a", 0, 0.6644, 0.991], ["N", "2a", 0, 0.3636, 0.1252], ["N", "2a", 0, 0.6479, 0.6289], ["N", "4b", 0.2439, 0.8161, 0.0894]], "relaxed_in": "r²SCAN", "starting_structure": "a calculated one from the Alexandria database"}, "ground_state": {"method": "r²SCAN", "program": "our DFT code", "energy_above_hull_meV_per_atom": 80, "magnetic_order": "none"}, "run_times": {"this_property": ["Our DFT code, r²SCAN single point with density of states (16 atoms, 100 k-points, 990-point k-mesh for the density of states): 33 s on 16 vCPUs (AMD EPYC)."]}}